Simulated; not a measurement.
{"formula": "C22H28I2N4O2PtS2", "space_group": "P-1", "property": "effective masses", "method": {"name": "r²SCAN+rVV10 without spin–orbit coupling or phonons, as the bare bands' conductivity masses, averaged over each edge's carriers at 300 K", "program": "The DFT code and BoltzTraP2 26.3.1"}, "notes": ["A carrier's mass is the harmonic mean over directions.", "The distance to the next band is the least at one k-point, among the states within 0.1 eV of the edge.", "A density-of-states mass gives the effective density of states at 300 K, and can lie under the conductivity mass where a band isn't parabolic.", "Spin–orbit coupling on its heavy atoms can change the masses markedly.", "Values are capped at 50 mₑ. A heavier mass is only rough, and the interpolation's noise can make it far too light.", "Coordinates of k are in the reciprocal axes of the conventional cell.", "The remaining notes are on the crystal's structure and ground state.", "In a crystal of molecules, the gap in r²SCAN+rVV10 was typically 35 to 45% narrower than by G₀W₀ in our tests.", "With spin–orbit coupling a gap in r²SCAN+rVV10 is usually too narrow, so it needn't be nearer the real one than the gap without."], "values": {"electron_mass_mₑ": 7.4, "electron_masses_by_direction_mₑ": {"at 8° from [1−10]": 3.4, "at 14° from [110]": 13, "at 5° from the normal to the ab plane": 28}, "electron_density_of_states_mass_mₑ": 6.0, "effective_density_of_conduction_states_at_300_K_per_cm3": 3.7e+20, "conduction_bottom_at": "zone-boundary point k = (0.5, 0, 0)", "distance_to_the_next_conduction_band_eV": 0.01, "hole_mass_mₑ": 21, "hole_masses_by_direction_mₑ": {"along a": 7.3, "at 21° from b": "over 50", "at 6° from the normal to the ab plane": "over 50"}, "hole_density_of_states_mass_mₑ": 12, "effective_density_of_valence_states_at_300_K_per_cm3": 1e+21, "valence_top_at": "zone-boundary point k = (0.5, 0, 0.5)", "distance_to_the_next_valence_band_eV": 0.07}, "structure": {"cell": {"a": 7.287, "b": 10.175, "c": 10.427, "alpha": 67.63, "beta": 74.28, "gamma": 70.28}, "sites": [["N", "2i", 0.0601, 0.1207, 0.2314], ["N", "2i", 0.2434, 0.9221, 0.3882], ["H", "2i", 0.0173, 0.4581, 0.35], ["H", "2i", -0.0064, 0.1494, 0.1471], ["H", "2i", 0.1666, 0.2817, 0.7536], ["H", "2i", 0.1911, 0.6686, 0.9226], ["H", "2i", 0.2395, 0.999, 0.4301], ["H", "2i", 0.2568, 0.6986, 0.4819], ["H", "2i", 0.2961, 0.4411, 0.4706], ["H", "2i", 0.349, 0.4205, 0.3025], ["H", "2i", 0.3628, 0.2183, 0.9393], ["H", "2i", 0.3729, 0.4126, 0.0223], ["H", "2i", 0.3659, 0.7898, 0.6353], ["H", "2i", 0.4299, 0.176, 0.4954], ["H", "2i", 0.4587, 0.74, 0.3502], ["H", "2i", 0.4895, 0.519, 0.6473], ["Pt", "1a", 0, 0, 0], ["C", "2i", 0.0455, 0.2269, 0.2883], ["C", "2i", 0.0674, 0.5117, 0.7323], ["C", "2i", 0.0707, 0.6222, 0.7796], ["C", "2i", 0.1532, 0.9732, 0.2783], ["C", "2i", 0.1703, 0.3671, 0.7903], ["C", "2i", 0.1814, 0.5859, 0.8848], ["C", "2i", 0.2801, 0.3312, 0.895], ["C", "2i", 0.286, 0.4409, 0.9414], ["C", "2i", 0.3573, 0.7702, 0.4396], ["C", "2i", 0.4149, 0.4066, 0.3906], ["C", "2i", 0.4697, 0.7526, 0.5504], ["O", "2i", 0.1244, 0.1971, 0.3897], ["S", "2i", 0.1548, 0.8586, 0.194], ["I", "2i", 0.348, 0.9496, 0.841]], "relaxed_in": "r²SCAN+rVV10", "starting_structure": "a measured one from the Crystallography Open Database"}, "ground_state": {"method": "r²SCAN+rVV10", "program": "dft", "energy_above_hull_meV_per_atom": 161, "magnetic_order": "none"}, "notes_on_the_results": {"notes": ["The valence band comes within 0.02 eV of its top at the zone-boundary point k = (0.5, 0, 0) too.", "Holes, whose edge lies at the zone-boundary point k = (0.5, 0, 0.5): 7.29 mₑ along a, 170 at 21° from b and 1900 at 6° from the normal to the ab plane, with a harmonic mean of 20.9. Their band comes within 0.02 eV of that edge at the zone-boundary point k = (0.5, 0, 0), where the gap counts as direct. Their density-of-states mass, with all bands and valleys, is 11.8 mₑ. At the edge's own wavevector, the next band lies 0.20 eV lower. Among the states within 0.1 eV of the edge, that vertical distance falls to about 0.07 eV."], "on_the_method": {"known_error": "We have no test on crystals of molecules or on bands as narrow as its electrons' and holes', whose masses depend strongly on the functional, and whose real carriers often hop as small polarons."}}, "run_times": {"this_property": ["r²SCAN+rVV10 single point with band energies, 5 runs (61 atoms, 18 k-points): from 22 s (bands at 50 k-points) to 2.0 min (bands at 320 k-points) on 16 vCPUs (Intel Xeon), summing to 5.5 min.", "BoltzTraP2, band interpolation and Boltzmann transport (61 atoms, 6 bands, 341 irreducible k-points): 4 s on 4 vCPUs (AMD EPYC).", "Together these used 88 vCPU-minutes."]}}